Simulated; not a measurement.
{"property": "hyperfine couplings of a paramagnetic defect, as ESR and ENDOR would see them", "host": "wurtzite ZnO", "formula": "ZnO", "defect": "N on a site of O next to an interstitial Zn", "symbol": "N_O–Zn_i", "charge": 2, "spin_S": "1/2", "method": "Every coupling is calculated by DFT, and not measured, in the plane-wave PAW program VASP 6.6.1 (a patched build), with the tensors as in Szász, Hornos, Marsman and Gali (Phys. Rev. B 88, 075202). Each is under its method's name: the screened hybrid HSE06; DD-PBE0, an unscreened hybrid with a share of 1/ε∞ = 0.229 of exact exchange (with ε∞ from r²SCAN in our DFT code); the meta-GGA r²SCAN; or the GGA PBEsol. With less exact exchange a trapped carrier tends to spread further. The cell has 140 sites, on r²SCAN's lattice from our DFT code, with the Γ point alone, a cutoff of 400 eV and the PAW files N, O and Zn_GW. The starting structure and the spin came from an earlier search over sites, shapes and spins, in r²SCAN and HSE06 in our DFT code. HSE06 relaxed it at that spin, aiming at forces under 0.05 eV/Å. Each method was then made self-consistent at that one structure and spin, from HSE06's orbitals. To show the one k-point's error, which is probably smaller in the hybrids, PBEsol was also run on a 2×2×2 Monkhorst–Pack mesh. The contact term includes VASP's perturbative term for the core's polarisation at N and O, which VASP finds with a GGA's potential in every method. It leaves out the frozen core's polarisation at Zn. The calculation is scalar-relativistic, with no spin–orbit coupling, and so has no g shift and no orbital term. It has no vibrations either. Nuclear spins, moments and abundances are from EasySpin's table, after Stone (IAEA INDC(NDS)-0658 and 0650). For Zn the quadrupole moment is from Stone's later table (INDC(NDS)-0833).", "lab_check": "For nuclei other than transition-metal guests' own, the method passed its check against 73 measured couplings of 45 centres: HSE06's median error in a coupling's size was 7%, with 65 within 30%. DD-PBE0's was 7%, r²SCAN's 10% and PBEsol's 19%. HSE06's median error in 16 measured quadrupole couplings' sizes was 8%, and 58 of 71 centres had the point group of their source's model. Signs weren't checked, and many of the measured values were read from abstracts or from others' tables. Another 8 measured centres have no finished calculation.", "known_error": "In tests in HSE06 on a few centres, the largest coupling of the atom with the most spin changed by up to 7% in a cell twice as large (5 centres, in SiC, AlN, Si₃N₄ and HfO₂), by up to 3% with a higher cutoff and finer grids (9 centres), and by under 1% when relaxed further (10). In the first two of those tests, weaker couplings changed by up to 11% and 6%. All of those were at the Γ point. For five more centres in smaller cells of InGaZnO₄, In₂O₃ and ZnO, three of them at a mean-value point, the higher cutoff and finer grids changed none by over 4%. In narrower gaps the spin reaches further, and the errors are larger: for Se⁺ in Si, in PBEsol, 512 sites on a mesh changed the nearest Si's coupling by about 20%, and a weaker one by over a factor of two. Each PAW file was tested on a few small radicals or free ions, against all-electron X2C in PySCF in the same functional, with the coupling's operator by our own code. Each isotope below has VASP's error in a for the worst test with s-like spin, and for the worst with pure p or d spin, whose a comes from polarisation alone, where there was such a test. Those errors are percentages of the all-electron HSE06 value, and a positive one lies on the side away from zero. With p or d spin, much of r²SCAN's and PBEsol's difference from HSE06 in a is this error in the core's treatment, so b and the atoms' spins compare the functionals more fairly. The field gradients weren't tested in that way. Quadrupole couplings of B, Zn, Ga, Ge and In may be somewhat off. Searching 61 defects again, with three times the random moves, found a lower state at 7 of their 183 stable charges (4%).", "definitions": "Couplings are for H = S·A·I, with the state's whole spin S, and include the sign of the isotope's magnetic moment. The isotropic part a is the contact term. The axial part b is half of the dipolar principal value of largest size, so an axial tensor has a + 2b along its axis and a − b across it. At g = 2, 28.0 MHz splits a line by 1 mT. Vzz is the electric field gradient's principal value of largest size, and η is |Vxx − Vyy|/|Vzz|. In the methods other than HSE06, b and Vzz are from the principal values whose axes lie nearest to HSE06's. An atom's spin is the net spin, in electrons, of all the space that is nearer to it than to any other atom, so a vacancy's is shared among its neighbours. The parts by angular momentum are those within its PAW sphere, which misses much of a diffuse orbital and can take in some of a neighbour's. Places are in Å from the defect's middle. They and the axes are in the Cartesian frame of the primitive cell below. A small v is a vacancy.", "structure_in_HSE06": {"in_words": "One Zn lies between the sites, with 4 O at 1.92 to 2.26 Å, 1 N at 2.11 Å and 5 Zn at 2.48 to 2.65 Å. One N lies on a 4-fold site of O, with 5 Zn at 1.97 to 2.20 Å. Those two atoms are 2.11 Å apart. Of the host's other atoms, these have drawn together: O–Zn from 3.23 to 2.20 Å and Zn–Zn from 3.21 to 2.67 Å. Of the host's other atoms, these have drawn apart: O–Zn from 1.98 to 3.09 Å.", "atoms_as_element_x_y_z_spin": ["Zn -0.16 0.76 0.71 0.00", "N 0.16 -0.76 -0.71 0.73", "O -1.38 0.05 2.00 0.01", "Zn -1.66 -0.10 -1.07 0.01", "Zn 2.01 -0.04 -0.26 0.01", "Zn 0.19 -2.79 -0.23 0.04", "O 0.13 2.65 1.68 0.00", "Zn 0.21 -0.99 -2.90 0.03", "O -1.39 1.86 -0.80 0.00", "O 1.70 0.04 1.76 0.00", "Zn 0.24 3.00 -0.34 0.00", "Zn 0.19 -1.06 2.60 0.00", "Zn -1.57 1.95 2.62 0.00", "O 1.78 1.86 -0.80 0.02"]}, "spin_on_all_atoms_by_element": {"HSE06": {"N": 0.73, "O": 0.18, "Zn": 0.09}, "DD-PBE0": {"N": 0.72, "O": 0.19, "Zn": 0.09}, "r²SCAN": {"N": 0.6, "O": 0.27, "Zn": 0.12}, "PBEsol": {"N": 0.41, "O": 0.41, "Zn": 0.18}, "PBEsol on the mesh": {"N": 0.45, "O": 0.38, "Zn": 0.17}}, "isotopes": {"¹⁴N": {"I": "1", "γ/2π_MHz/T": 3.078, "Q_barn": 0.02044, "natural_abundance_percent": 99.632, "tests_on_radicals": {"with s-like spin": {"all_electron_a_in_HSE06_MHz": 127, "VASP's_error_percent": {"HSE06": 2, "r²SCAN": 13, "PBEsol": 5}}, "with pure p spin": {"all_electron_a_in_HSE06_MHz": 26.2, "VASP's_error_percent": {"HSE06": 6, "r²SCAN": 67, "PBEsol": 22}}, "VASP's_error_in_b_in_HSE06_percent": 3}}, "⁶⁷Zn": {"I": "5/2", "γ/2π_MHz/T": 2.669, "Q_barn": 0.122, "natural_abundance_percent": 4.1, "tests_on_radicals": {"with s-like spin": {"all_electron_a_in_HSE06_MHz": 577, "VASP's_error_percent": {"HSE06": -2, "r²SCAN": -1, "PBEsol": 0}}, "VASP's_error_in_b_in_HSE06_percent": 3}}, "¹⁷O": {"I": "5/2", "γ/2π_MHz/T": -5.774, "Q_barn": -0.0256, "natural_abundance_percent": 0.038, "tests_on_radicals": {"with s-like spin": {"all_electron_a_in_HSE06_MHz": -275, "VASP's_error_percent": {"HSE06": 3, "r²SCAN": 15, "PBEsol": 6}}, "with pure p spin": {"all_electron_a_in_HSE06_MHz": -58.8, "VASP's_error_percent": {"HSE06": 5, "r²SCAN": 69, "PBEsol": 19}}, "VASP's_error_in_b_in_HSE06_percent": 2}}}, "about_the_shells": "No symmetry was imposed on the runs. The approximate point group has those of the crystal's operations that keep the nearby atoms within 0.07 Å (0.2 Å in a flexible network, if its bonds match), and the main spins and their couplings within 15%, in HSE06 or on a mesh if one was run. Spins and tensors are averaged over it, since the supercell and its k-point often have less symmetry than the defect. Where they split like nuclei by more than that, the group found is too low. A shell is the nuclei of one element that lie about as far from the defect's middle and whose principal values match within about 5% of the largest, by symmetry or by chance. Its values are their mean, and its place, neighbours and axis are those of one of them. Only the defect's own atoms, those with the most spin and the most strongly coupled are given, and none that lies nearly as close to the defect's image in the next cell. The values are for one frozen structure, whose spin can be gathered on fewer atoms than ESR finds. A real centre that hops or tunnels between like distortions shows their average, and one on another of the host's sites may differ.", "approximate_point_group": "C1", "shells": [{"nucleus": "¹⁴N", "count": 1, "role": "the defect's own and the one with the most spin in HSE06", "place_Å": "0.16 -0.76 -0.71", "neighbours": "5 Zn at 1.97 to 2.20 Å", "spin_on_each_atom": {"HSE06": 0.73, "DD-PBE0": 0.721, "r²SCAN": 0.605, "PBEsol": 0.407, "PBEsol on the mesh": 0.445}, "spin_in_its_sphere_in_HSE06": {"s": 0.018, "p": 0.476}, "isotropic_a_MHz": {"HSE06": 23.4, "DD-PBE0": 22.6, "r²SCAN": 42.1, "PBEsol": 12.7, "PBEsol on the mesh": 13.7}, "core's_part_of_a_in_HSE06_MHz": -34.6, "axial_b_MHz": {"HSE06": 33.4, "DD-PBE0": 33.1, "r²SCAN": 28.5, "PBEsol": 18.5, "PBEsol on the mesh": 20.1}, "principal_values_in_HSE06_MHz": [90.1, -10.2, -9.79], "axis_of_b_in_HSE06": "-0.31 -0.54 0.78", "quadrupole_coupling_eQVzz/h_MHz": {"HSE06": 4.89, "DD-PBE0": 4.82, "r²SCAN": 3.77, "PBEsol": 2.07, "PBEsol on the mesh": 2.39}, "η_in_HSE06": 0.1}, {"nucleus": "⁶⁷Zn", "count": 1, "role": "the defect's own", "place_Å": "-0.16 0.76 0.71", "from_the_nearest_atom_with_the_most_spin_Å": 2.11, "neighbours": "4 O at 1.92 to 2.26 Å, 1 N at 2.11 Å and 5 Zn at 2.48 to 2.65 Å", "spin_on_each_atom": {"HSE06": 0.001, "DD-PBE0": 0.001, "r²SCAN": 0.002, "PBEsol": 0.003, "PBEsol on the mesh": 0.003}, "spin_in_its_sphere_in_HSE06": {"s": -0.005, "p": -0.004, "d": 0.008}, "isotropic_a_MHz": {"HSE06": -20.4, "DD-PBE0": -20.1, "r²SCAN": -18.7, "PBEsol": -14.1, "PBEsol on the mesh": -14.7}, "axial_b_MHz": {"HSE06": -0.92, "DD-PBE0": -0.94, "r²SCAN": -0.96, "PBEsol": -0.81, "PBEsol on the mesh": -0.89}, "principal_values_in_HSE06_MHz": [-22.2, -20.2, -18.7], "quadrupole_coupling_eQVzz/h_MHz": {"HSE06": 13.3, "DD-PBE0": 13.3, "r²SCAN": 13.2, "PBEsol": 13.4, "PBEsol on the mesh": 13.2}, "η_in_HSE06": 0.92}, {"nucleus": "⁶⁷Zn", "count": 1, "place_Å": "0.21 -0.99 -2.90", "from_the_nearest_atom_with_the_most_spin_Å": 2.2, "neighbours": "3 O at 1.91 to 2.00 Å and 1 N at 2.20 Å", "spin_on_each_atom": {"HSE06": 0.029, "DD-PBE0": 0.029, "r²SCAN": 0.028, "PBEsol": 0.025, "PBEsol on the mesh": 0.028}, "spin_in_its_sphere_in_HSE06": {"s": -0.004, "p": 0.009, "d": 0.022}, "isotropic_a_MHz": {"HSE06": -21.1, "DD-PBE0": -21.4, "r²SCAN": -24.2, "PBEsol": -11.4, "PBEsol on the mesh": -12.9}, "axial_b_MHz": {"HSE06": 4.68, "DD-PBE0": 4.71, "r²SCAN": 4.19, "PBEsol": 2.86, "PBEsol on the mesh": 3.36}, "principal_values_in_HSE06_MHz": [-27.3, -24.3, -11.7], "axis_of_b_in_HSE06": "-0.02 0.18 0.98", "quadrupole_coupling_eQVzz/h_MHz": {"HSE06": 26.2, "DD-PBE0": 26.1, "r²SCAN": 23.7, "PBEsol": 20.0, "PBEsol on the mesh": 21.1}, "η_in_HSE06": 0.45}, {"nucleus": "¹⁷O", "count": 1, "place_Å": "0.17 -2.79 1.74", "from_the_nearest_atom_with_the_most_spin_Å": 3.18, "neighbours": "4 Zn at 1.94 to 1.99 Å", "spin_on_each_atom": {"HSE06": 0.046, "DD-PBE0": 0.047, "r²SCAN": 0.054, "PBEsol": 0.052, "PBEsol on the mesh": 0.055}, "spin_in_its_sphere_in_HSE06": {"s": 0.002, "p": 0.042}, "isotropic_a_MHz": {"HSE06": -10.3, "DD-PBE0": -9.77, "r²SCAN": -10.9, "PBEsol": -5.69, "PBEsol on the mesh": -5.89}, "core's_part_of_a_in_HSE06_MHz": 6.93, "axial_b_MHz": {"HSE06": -8.09, "DD-PBE0": -8.27, "r²SCAN": -9.43, "PBEsol": -8.58, "PBEsol on the mesh": -9.05}, "principal_values_in_HSE06_MHz": [-26.4, -2.23, -2.09], "axis_of_b_in_HSE06": "0.02 -0.58 0.81", "quadrupole_coupling_eQVzz/h_MHz": {"HSE06": -0.79, "DD-PBE0": -0.79, "r²SCAN": -0.77, "PBEsol": -0.57, "PBEsol on the mesh": -0.66}, "η_in_HSE06": 0.65}, {"nucleus": "⁶⁷Zn", "count": 1, "place_Å": "-1.66 -0.10 -1.07", "from_the_nearest_atom_with_the_most_spin_Å": 1.97, "neighbours": "3 O at 1.85 to 2.20 Å, 1 N at 1.97 Å and 2 Zn at 2.48 to 2.67 Å", "spin_on_each_atom": {"HSE06": 0.007, "DD-PBE0": 0.008, "r²SCAN": 0.01, "PBEsol": 0.012, "PBEsol on the mesh": 0.013}, "spin_in_its_sphere_in_HSE06": {"s": -0.005, "p": -0.006, "d": 0.017}, "isotropic_a_MHz": {"HSE06": -22.4, "DD-PBE0": -22.0, "r²SCAN": -21.0, "PBEsol": -14.4, "PBEsol on the mesh": -15.3}, "axial_b_MHz": {"HSE06": -1.79, "DD-PBE0": -1.82, "r²SCAN": -1.99, "PBEsol": -1.73, "PBEsol on the mesh": -1.87}, "principal_values_in_HSE06_MHz": [-26.0, -21.5, -19.7], "axis_of_b_in_HSE06": "0.05 0.81 0.58", "quadrupole_coupling_eQVzz/h_MHz": {"HSE06": 31.1, "DD-PBE0": 31.0, "r²SCAN": 29.9, "PBEsol": 28.7, "PBEsol on the mesh": 28.7}, "η_in_HSE06": 0.96}, {"nucleus": "¹⁷O", "count": 1, "place_Å": "1.79 -0.01 -3.37", "from_the_nearest_atom_with_the_most_spin_Å": 3.22, "neighbours": "4 Zn at 1.92 to 2.02 Å", "spin_on_each_atom": {"HSE06": 0.04, "DD-PBE0": 0.04, "r²SCAN": 0.045, "PBEsol": 0.041, "PBEsol on the mesh": 0.043}, "spin_in_its_sphere_in_HSE06": {"s": 0.001, "p": 0.037}, "isotropic_a_MHz": {"HSE06": -6.2, "DD-PBE0": -5.68, "r²SCAN": -6.16, "PBEsol": -2.1, "PBEsol on the mesh": -2.13}, "core's_part_of_a_in_HSE06_MHz": 6.14, "axial_b_MHz": {"HSE06": -7.17, "DD-PBE0": -7.28, "r²SCAN": -7.98, "PBEsol": -6.86, "PBEsol on the mesh": -7.17}, "principal_values_in_HSE06_MHz": [-20.5, 0.99, 0.94], "axis_of_b_in_HSE06": "-0.60 -0.29 0.75", "quadrupole_coupling_eQVzz/h_MHz": {"HSE06": -1.04, "DD-PBE0": -1.05, "r²SCAN": -1.05, "PBEsol": -0.93, "PBEsol on the mesh": -0.94}, "η_in_HSE06": 0.1}, {"nucleus": "⁶⁷Zn", "count": 1, "place_Å": "0.19 -2.79 -0.23", "from_the_nearest_atom_with_the_most_spin_Å": 2.09, "neighbours": "3 O at 1.95 to 1.97 Å and 1 N at 2.09 Å", "spin_on_each_atom": {"HSE06": 0.039, "DD-PBE0": 0.04, "r²SCAN": 0.042, "PBEsol": 0.042, "PBEsol on the mesh": 0.045}, "spin_in_its_sphere_in_HSE06": {"s": -0.002, "p": 0.014, "d": 0.027}, "isotropic_a_MHz": {"HSE06": -12.0, "DD-PBE0": -12.5, "r²SCAN": -20.1, "PBEsol": -7.56, "PBEsol on the mesh": -8.88}, "axial_b_MHz": {"HSE06": 6.17, "DD-PBE0": 6.25, "r²SCAN": 6.5, "PBEsol": 5.71, "PBEsol on the mesh": 6.0}, "principal_values_in_HSE06_MHz": [-19.6, -16.8, 0.32], "axis_of_b_in_HSE06": "-0.10 0.98 -0.14", "quadrupole_coupling_eQVzz/h_MHz": {"HSE06": 13.9, "DD-PBE0": 13.9, "r²SCAN": 12.9, "PBEsol": 10.4, "PBEsol on the mesh": 11.2}, "η_in_HSE06": 0.59}, {"nucleus": "⁶⁷Zn", "count": 1, "place_Å": "2.01 -0.04 -0.26", "from_the_nearest_atom_with_the_most_spin_Å": 2.04, "neighbours": "3 O at 1.88 to 2.04 Å, 1 N at 2.04 Å and 1 Zn at 2.51 Å", "spin_on_each_atom": {"HSE06": 0.01, "DD-PBE0": 0.01, "r²SCAN": 0.013, "PBEsol": 0.015, "PBEsol on the mesh": 0.016}, "spin_in_its_sphere_in_HSE06": {"s": -0.004, "p": -0.001, "d": 0.013}, "isotropic_a_MHz": {"HSE06": -16.0, "DD-PBE0": -16.0, "r²SCAN": -17.8, "PBEsol": -11.7, "PBEsol on the mesh": -12.3}, "axial_b_MHz": {"HSE06": 2.13, "DD-PBE0": 2.16, "r²SCAN": 2.28, "PBEsol": 1.91, "PBEsol on the mesh": 2.06}, "principal_values_in_HSE06_MHz": [-19.2, -17.2, -11.8], "axis_of_b_in_HSE06": "0.72 0.19 0.66", "quadrupole_coupling_eQVzz/h_MHz": {"HSE06": -22.0, "DD-PBE0": -22.0, "r²SCAN": -21.3, "PBEsol": -20.5, "PBEsol on the mesh": -20.6}, "η_in_HSE06": 0.42}], "agreement_between_methods": {"about": "Each is against HSE06. The overlap is 1 − Σ|s − s′|/Σ(|s| + |s′|) over all atoms, and is 1 where their spins are the same. The counts and the mean are over the shells above that have a principal value of 5 MHz or more in HSE06, and the mean is of the changes' sizes, in the principal value whose axis lies nearest to that of HSE06's largest. DD-PBE0 has nearly HSE06's share of exact exchange in this host, so their agreement is little test.", "DD-PBE0": {"overlap_of_the_atoms'_spins": 0.99, "shells_with_the_same_sign_of_a": "8 of 8", "same_strongest_shell": true, "mean_change_in_the_largest_principal_value_percent": 1}, "r²SCAN": {"overlap_of_the_atoms'_spins": 0.87, "shells_with_the_same_sign_of_a": "8 of 8", "same_strongest_shell": true, "mean_change_in_the_largest_principal_value_percent": 14}, "PBEsol": {"overlap_of_the_atoms'_spins": 0.67, "shells_with_the_same_sign_of_a": "8 of 8", "same_strongest_shell": true, "mean_change_in_the_largest_principal_value_percent": 28}}, "host_crystal": {"space_group": "P6_3mc", "primitive_cell_Å": ["3.2354 0.0000 0.0000", "-1.6177 2.8020 0.0000", "0.0000 0.0000 5.2115"], "supercell_matrix": [[2, 4, -1], [1, -3, -1], [-4, -3, -1]], "nearest_image_Å": 12.4}, "run_times": ["a rough start in PBEsol or PBEsol+U, an HSE06 relaxation, and the couplings in HSE06 and then in the three other methods, and in PBEsol on a mesh, in VASP (141 atoms): 4,550 s on 32 vCPUs (AMD EPYC)."]}